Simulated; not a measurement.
{"formula": "ZnGa2TeSe3", "space_group": "P1", "property": "electronic permittivity and Born charges", "method": {"name": "HSE06 perturbation theory, with the ions held, on the structure from r²SCAN+rVV10", "program": "dft", "known_error": "In our tests of HSE06 on 19 crystals without moments, the electronic permittivity was typically 2% from the measured one, and at worst 35% too low."}, "notes": ["The indices and the reflectance, at normal incidence, hold well below the gap and above the vibrations, and the polarisability is by Clausius and Mossotti's relation. A single permittivity is a mean over directions, and the single index and the reflectance follow from the mean electronic permittivity. The principal indices are listed lowest first, and the birefringence is their spread.", "Tensors have x along a and y in the plane of a and b, and a Born tensor is that of the atom at its site's listed position, with a row for each direction of the field. An element's sites are numbered in the structure's order.", "The structure's stability wasn't tested in HSE06.", "The values leave out spin–orbit coupling.", "The remaining notes are on the crystal's structure and ground state.", "The gap in r²SCAN+rVV10 is typically 20 to 30% too narrow, by our tests.", "With spin–orbit coupling a gap in r²SCAN+rVV10 is usually too narrow, so it needn't be nearer the real one than the gap without."], "caution": "Some of these results are doubtful; see the notes after them.", "values": {"electronic_permittivity": 7.05, "refractive_index": 2.66, "principal_refractive_indices": [2.635, 2.645, 2.686], "birefringence": 0.051, "reflectance_below_the_gap": 0.205, "electronic_polarisability_Å3_per_formula_unit": 28.3, "electronic_permittivity_tensor": [[7.01, 0.05, -0.09], [0.05, 6.99, -0.04], [-0.09, -0.04, 7.15]], "born_charges_e": [{"site": "Zn", "mean": 2.08, "tensor": [[2.15, -0.35, -0.01], [0.35, 2.24, 0], [0.06, -0.05, 1.86]]}, {"site": "Ga1", "mean": 2.63, "tensor": [[2.69, 0.54, -0.01], [-0.58, 2.61, 0], [-0.03, 0.11, 2.6]]}, {"site": "Ga2", "mean": 2.62, "tensor": [[2.41, -0.23, 0.01], [0.22, 2.43, -0.02], [-0.01, 0.04, 3.02]]}, {"site": "Te", "mean": -1.4, "tensor": [[-1.25, 0.45, -0.42], [0.43, -1.53, -0.4], [-0.39, -0.33, -1.43]]}, {"site": "Se1", "mean": -1.98, "tensor": [[-2.08, -0.41, -0.45], [-0.42, -1.81, 0.2], [-0.44, 0.31, -2.05]]}, {"site": "Se2", "mean": -1.95, "tensor": [[-2.03, -0.42, 0.41], [-0.39, -1.83, -0.43], [0.51, -0.49, -1.98]]}, {"site": "Se3", "mean": -2.01, "tensor": [[-1.9, 0.41, 0.47], [0.4, -2.11, 0.65], [0.3, 0.4, -2.02]]}]}, "structure": {"cell": {"a": 5.637, "b": 5.667, "c": 6.764, "alpha": 113.46, "beta": 113.7, "gamma": 91.03}, "sites": [["Zn", "1a", 0, 0, 0], ["Ga", "1a", 0.5183, 0.486, 0.0026], ["Ga", "1a", 0.7764, 0.2599, 0.5149], ["Te", "1a", 0.3804, 0.8599, 0.284], ["Se", "1a", 0.1441, 0.1124, 0.7433], ["Se", "1a", 0.6214, 0.6186, 0.7418], ["Se", "1a", 0.9036, 0.3896, 0.2647]], "relaxed_in": "r²SCAN+rVV10", "starting_structure": "a calculated one from the Open Quantum Materials Database"}, "ground_state": {"method": "r²SCAN+rVV10", "program": "dft", "energy_above_hull_meV_per_atom": 13, "magnetic_order": "none"}, "notes_on_the_results": {"notes": ["Those differ slightly, which adds to the error of any difference between the runs, and can by itself fail a check.", "The field's first k-mesh was too coarse, so HSE06's response is from a finer one."]}, "run_times": {"this_property": ["HSE06 single point (7 atoms, 36 k-points): 18 s on 16 vCPUs (AMD EPYC).", "HSE06 DFPT permittivity and Born charges with their ground state (7 atoms, 36 k-points): 6.7 min on 16 vCPUs (AMD EPYC).", "r²SCAN DFPT permittivity and Born charges with their ground state (7 atoms, 36 k-points): 77 s on 16 vCPUs (Intel Xeon).", "r²SCAN DFPT permittivity and Born charges with their ground state (7 atoms, 100 k-points, 294-point k-mesh for the density and further k-points of its own for the field's response): 98 s on 16 vCPUs (AMD EPYC).", "HSE06 DFPT permittivity and Born charges with their ground state (7 atoms, 100 k-points, further k-points of its own for the field's response): 6.8 min on 32 vCPUs (Intel Xeon).", "Together these used 6.2 vCPU-hours."]}}